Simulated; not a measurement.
{"formula": "Ti8O15", "space_group": "P1", "property": "orbital make-up of the electronic states", "method": {"name": "r²SCAN+U (U = 1.4 eV on Ti), with Löwdin's projections of the states", "program": "our DFT code", "known_error": "In our tests on eleven compounds of Cr to Ni, VASP's U, which acts on other orbitals than our DFT code's, gave the d states 1 to 9 points more of the valence edge, in one made the lowest empty state another band's, and moved the d states' centre up by up to 0.4 eV and the anion's p down by up to 0.6 in the five where those were compared, while another choice of orbitals often changes a share by 10 to 60% of itself."}, "notes": ["Our DFT code projects the states on free atoms' orbitals, made orthogonal by Löwdin's method, and our own script averages over energy, so counts and shares are approximate.", "A shell's centre is the mean energy of the middle 80% of its filled states, over all its element's atoms, and its marks are the means around their 10% and 90% points. Its count includes its share of the bonds, so a formally empty shell has one too.", "What a shell has below the lowest energy that is counted, as in the 2s bands of N, O and F, is left out, so its count can be short.", "Energies are from the valence-band top, and states are counted down to −12 eV. A shell may have gaps between its marks, so its centre is a mean and needn't be a level. Weight in a distant band can pull a mark far out, and the centre too.", "The U lowers the filled states of the shell that it acts on and raises the empty ones, so these figures depend on its size.", "The shares of the highest filled and the lowest empty state are means over any states that are degenerate with them. Those within 0.3 eV can differ, since a flatter band nearby can outweigh that state.", "The rest of the states lies in shells that aren't named, such as most elements' outer s, or in no orbital, as between the atoms. Most metals' empty p shells aren't projected on, so their neighbours' counts and shares take in part of that weight.", "The remaining notes are on the crystal's structure and ground state.", "r²SCAN+U can choose the wrong magnetic order, or give one to a crystal that really has none.", "A U can give moments to a compound with one d electron that really has none, as it does the metal SrVO₃, and VO₂, whose ions really pair.", "With a U, an order of the d orbitals can distort a crystal far more than it really does."], "caution": "The crystal's structure or ground state is in some doubt; see the notes after the results.", "values": {"filled_shells": {"Ti 3d": {"electrons_per_atom": 1.9, "centre_eV": -5.4, "lower_mark_eV": -7.0, "upper_mark_eV": -1.5}, "O 2p": {"electrons_per_atom": 4.9, "centre_eV": -5.02, "lower_mark_eV": -6.9, "upper_mark_eV": -3.3}}, "shares_within_0.3_eV_of_the_valence_band_top_percent": {"Ti 3d": 88, "O 2p": 10, "the rest": 2}, "shares_within_0.3_eV_of_the_conduction_band_bottom_percent": {"Ti 3d": 93, "O 2p": 6, "the rest": 2}, "shares_of_the_highest_filled_state_percent": {"Ti 3d": 85, "O 2p": 13, "the rest": 2}, "shares_of_the_lowest_empty_state_percent": {"Ti 3d": 95, "O 2p": 3, "the rest": 1}}, "structure": {"cell": {"a": 5.552, "b": 7.137, "c": 13.462, "alpha": 100.9, "beta": 96.44, "gamma": 108.39}, "sites": [["Ti", "1a", 0, 0, 0], ["Ti", "1a", 0.0015, 0.4931, 0.9955], ["Ti", "1a", 0.0241, 0.128, 0.6143], ["Ti", "1a", 0.0391, 0.632, 0.6126], ["Ti", "1a", 0.087, 0.2581, 0.2276], ["Ti", "1a", 0.0903, 0.7544, 0.2246], ["Ti", "1a", 0.3439, 0.2128, 0.8686], ["Ti", "1a", 0.3518, 0.7226, 0.8676], ["Ti", "1a", 0.3688, 0.3347, 0.4853], ["Ti", "1a", 0.3853, 0.846, 0.4844], ["Ti", "1a", 0.6289, 0.3081, 0.1317], ["Ti", "1a", 0.6385, 0.8076, 0.1267], ["Ti", "1a", 0.6861, 0.4284, 0.7415], ["Ti", "1a", 0.6932, 0.9263, 0.743], ["Ti", "1a", 0.7183, 0.5571, 0.3597], ["Ti", "1a", 0.7216, 0.0554, 0.3549], ["O", "1a", 0.012, 0.1737, 0.4696], ["O", "1a", 0.0504, 0.4799, 0.1498], ["O", "1a", 0.0674, 0.1035, 0.7526], ["O", "1a", 0.078, 0.7028, 0.3551], ["O", "1a", 0.1013, 0.2699, 0.9566], ["O", "1a", 0.1277, 0.8872, 0.5681], ["O", "1a", 0.2629, 0.9638, 0.9147], ["O", "1a", 0.2751, 0.5843, 0.5241], ["O", "1a", 0.2915, 0.1724, 0.1242], ["O", "1a", 0.3176, 0.7456, 0.7308], ["O", "1a", 0.355, 0.3794, 0.3419], ["O", "1a", 0.371, 0.6821, 0.0173], ["O", "1a", 0.3942, 0.308, 0.6234], ["O", "1a", 0.4351, 0.8842, 0.2261], ["O", "1a", 0.4497, 0.4758, 0.8315], ["O", "1a", 0.4509, 0.093, 0.4377], ["O", "1a", 0.596, 0.1724, 0.7863], ["O", "1a", 0.6177, 0.7848, 0.3957], ["O", "1a", 0.6445, 0.35, 0.9974], ["O", "1a", 0.6639, 0.5845, 0.2007], ["O", "1a", 0.6695, 0.9621, 0.5964], ["O", "1a", 0.7087, 0.8839, 0.8898], ["O", "1a", 0.7396, 0.5051, 0.4898], ["O", "1a", 0.7675, 0.2995, 0.2804], ["O", "1a", 0.77, 0.0803, 0.1007], ["O", "1a", 0.7911, 0.6814, 0.6998], ["O", "1a", 0.9286, 0.3742, 0.6543], ["O", "1a", 0.9406, 0.7604, 0.0723], ["O", "1a", 0.9495, 0.9718, 0.255], ["O", "1a", 0.9831, 0.5527, 0.8659]], "relaxed_in": "r²SCAN+U (U = 1.4 eV on Ti)", "starting_structure": "a measured one from the Crystallography Open Database"}, "ground_state": {"method": "r²SCAN+U", "program": "our DFT code", "energy_above_hull_meV_per_atom": 4, "magnetic_order": "ferrimagnetic", "kind_of_order_is_decided_in_this_method": false}, "notes_on_the_results": {"notes": ["The remaining notes are on the crystal's structure and ground state.", "The crystal's relaxation began in space group P-1 with 46 atoms in the primitive cell, and didn't keep that symmetry.", "The magnetic order is undecided, since the runs disagree on how the lowest states rank.", "Against the structure on which the magnetic orders were first compared, the lowest one's relaxation shifts atoms by up to 0.06 Å.", "The electrons with a U may settle in several states, and this is the lowest that a search found in this cell."]}, "run_times": {"this_property": ["Our DFT code, r²SCAN+U single point with density of states (46 atoms, 90 k-points, 495-point k-mesh for the density of states, spin-polarised): 44 min on 16 vCPUs (AMD EPYC)."]}}